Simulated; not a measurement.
{"formula": "Y3Fe2Ga3O12", "space_group": "Ia-3d", "property": "dielectric response", "method": {"name": "r²SCAN+U (U = 2.5 eV on Fe) finite displacements for the vibrations and the Born charges, by forces and Berry phases, and HSE06 perturbation theory for the electronic permittivity, at 0 K, in its magnetic order and averaged over that order's domains", "program": "dft", "known_error": "In our tests of this method on magnetic insulators in which HSE06 gave a value, most of them with a U, the electronic permittivity was typically 5% from the measured one (12 crystals, whose mean errors reached 10%), and the static one typically 7% (15, many measured at room temperature, whose mean errors reached 21%)."}, "notes": ["Perturbation theory here doesn't take r²SCAN with spin, so the electronic permittivity is HSE06's, on the same structure.", "The indices and the reflectance, at normal incidence, hold well below the gap and above the vibrations, and the polarisability is by Clausius and Mossotti's relation.", "Tensors have x along a and y in the plane of a and b, and a Born tensor is that of the atom at its site's listed position, with a row for each direction of the field.", "The listed frequencies are harmonic, at Γ and transverse, with each degenerate set given once. Stability away from Γ wasn't calculated.", "The remaining notes are on the crystal's structure and ground state.", "In our tests on oxides, the gap in r²SCAN with a U missed measured ones by 0.5 eV on average, and was about as often too wide as too narrow.", "r²SCAN+U can choose the wrong magnetic order, or give one to a crystal that really has none."], "values": {"static_permittivity": 14.1, "electronic_permittivity": 4.0, "ionic_permittivity": 10.1, "refractive_index": 2.0, "principal_refractive_indices": [2.001, 2.001, 2.001], "birefringence": 0.0, "reflectance_below_the_gap": 0.111, "electronic_polarisability_Å3_per_formula_unit": 28.1, "static_permittivity_tensor": [[14.1, 0, 0], [0, 14.1, 0], [0, 0, 14.1]], "electronic_permittivity_tensor": [[4.0, 0, 0], [0, 4.0, 0], [0, 0, 4.0]], "born_charges_e": [{"site": "Y", "mean": 3.78, "tensor": [[3.69, 0, 0], [0, 3.82, -0.12], [0, -0.12, 3.82]]}, {"site": "Fe", "mean": 3.66, "tensor": [[3.66, 0.07, 0.33], [0.33, 3.66, 0.07], [0.07, 0.33, 3.66]]}, {"site": "Ga", "mean": 2.92, "tensor": [[3.27, 0, 0], [0, 2.74, -0.26], [0, 0.26, 2.74]]}, {"site": "O", "mean": -2.28, "tensor": [[-2.1, 0.02, -0.16], [0.09, -2.07, 0.05], [-0.26, 0.1, -2.68]]}], "infrared_active_frequencies_cm-1": [104, 109, 142, 153, 202, 240, 265, 289, 307, 319, 346, 366, 401, 463, 571, 604, 661], "permittivity_that_each_adds": [0.04, 0.32, 0.82, 0.01, 0.23, 0.83, 0.87, 0.52, 0.29, 3.22, 0.72, 1.33, 0.02, 0.0, 0.4, 0.45, 0.03], "other_optical_frequencies_cm-1": [110, 128, 128, 131, 131, 137, 139, 142, 151, 153, 160, 168, 169, 175, 186, 191, 201, 224, 226, 233, 235, 239, 246, 248, 257, 270, 272, 278, 278, 282, 283, 298, 299, 310, 315, 322, 325, 327, 330, 341, 342, 347, 353, 366, 371, 379, 384, 388, 400, 406, 420, 430, 440, 455, 469, 476, 476, 487, 500, 501, 508, 519, 552, 575, 581, 594, 611, 628, 639, 640, 664, 682, 703, 709, 711, 712, 712, 731, 737, 738], "highest_polar_longitudinal_frequency_cm-1": 715}, "structure": {"cell": {"a": 12.343}, "sites": [["Y", "24c", 0.125, 0, 0.25], ["Fe", "16a", 0, 0, 0], ["Ga", "24d", 0.375, 0, 0.25], ["O", "96h", 0.0278, 0.0569, 0.6517]], "relaxed_in": "r²SCAN+U (U = 2.5 eV on Fe)", "starting_structure": "a calculated one from the Materials Project"}, "ground_state": {"method": "r²SCAN+U", "program": "dft", "energy_above_hull_meV_per_atom": 0, "magnetic_order": "antiferromagnetic"}, "notes_on_the_results": {"notes": ["Of the 10.1 that the ions add to the mean permittivity, 3.22 comes from the vibration at 319 cm⁻¹ (kinetic energy 43% O, 30% Fe and 20% Y), 1.33 from that at 366 cm⁻¹ (55% O, 28% Fe and 15% Ga) and 0.87 from that at 265 cm⁻¹ (51% Fe, 21% O and 20% Ga). The lowest vibration that adds 0.1 or more is at 109 cm⁻¹ (51% Ga, 24% Fe and 19% O), and adds 0.32. The polar vibrations' mean frequency, weighted by what each adds and taken over inverse squares, is 251 cm⁻¹.", "The lowest optical vibration's kinetic energy is 68% Y, 17% Fe and 13% O, and the highest one's 89% O and 10% Ga.", "The structure's symmetry forbids piezoelectricity.", "For comparison, the crystal was relaxed again and calculated wholly in PBEsol, with a U of 3.5 eV on Fe. Its volume there is 0.8% smaller. Its gap on the k-mesh is then 2.30 eV. That gives a mean electronic permittivity of 4.79 and a static one of 15.6, with the lowest vibration at 101 cm⁻¹. That relaxation, and any run in PBEsol with phonons or Berry phases, count in this record's times, but not in its values."]}, "run_times": {"this_property": ["r²SCAN+U finite-difference Γ-point phonons with their ground state (80 atoms, 3×3×3 k-mesh, spin-polarised): 47 min on 16 vCPUs (AMD EPYC).", "r²SCAN+U single point with Berry-phase polarisation, 32 runs (80 atoms, 3×3×3 k-mesh, spin-polarised): 57 s to 8.0 min each on 16 vCPUs, summing to 91 min.", "HSE06 single point (80 atoms, 2×2×2 k-mesh, spin-polarised): 3.3 min on 16 vCPUs (Intel Xeon).", "HSE06 DFPT permittivity and Born charges with their ground state (80 atoms, 2×2×2 k-mesh, further k-points of its own for the field's response, spin-polarised): 13 min on 32 vCPUs (AMD EPYC).", "PBEsol+U single point, 2 runs (80 atoms, spin-polarised): 17 s (45 k-points) and 21 s (3×3×3 k-mesh) on 16 vCPUs.", "PBEsol+U relaxation (80 atoms, 3×3×3 k-mesh, spin-polarised, 6 steps): 46 s on 16 vCPUs (Intel Xeon).", "PBEsol+U single point with band energies, 2 runs (80 atoms, 45 k-points, spin-polarised): 66 s (bands at 13 k-points) and 67 s (bands at 15 k-points) on 16 vCPUs (Intel Xeon).", "PBEsol+U DFPT Γ-point phonons, permittivity and Born charges with their ground state (80 atoms, 3×3×3 k-mesh, further k-points of its own for the field's response, spin-polarised): 78 min on 16 vCPUs (Intel Xeon).", "Together these used 66 vCPU-hours."]}}